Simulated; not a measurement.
{"guest": "As", "face": "ZrSi₂(021)", "about": "As in place of Si, from the face inwards. That bears on whether it gathers at the face of a growing film of ZrSi2, or is buried in it. The face was cut from the crystal with a = 3.70, b = 14.79, c = 3.67 Å, with Si outermost.", "method": "Plane-wave PAW DFT in VASP 6.6.1, with its usual datasets at 450 eV. rev-vdW-DF2 made the structures, from the proposals of the learned potential PET-MAD. RPBE, BEEF-vdW and r²SCAN+rVV10 are single points on those, with all lengths scaled to each one's own lattice. The face is an ideal one, in a small cell with no other defect, and energies are electronic unless they say otherwise. The slab is Zr16Si32, 12.2 Å thick with its lowest 16 atoms held, in a cell of 0.61 nm² by 25.7 Å. Its k-mesh is 3×3 for structures and 4×5 shifted for energies, which are extrapolated from a Gaussian smearing of 0.2 eV, and have a dipole correction. The slab's runs have no spin, and each state was tested for a magnet from one start in rev-vdW-DF2. Against rev-vdW-DF2's, lengths are +0.7% in RPBE, +0.0% in BEEF-vdW, -0.2% in r²SCAN+rVV10. The guest is counted from AsH3 less 3/2 H2, in the gas, and the atom that it replaces from solid Si, which needn't be in equilibrium with this compound.", "search": "One Si atom was replaced in each of 4 of its planes, which belong to 2 unlike sublattices. Energies are compared within each. At each site, PET-MAD relaxed 32 starts up to 1.5 Å off the site, and DFT the lowest one or two that stayed within 2.4 Å of it and left the other atoms on theirs. Any structure in which whole planes of the film had slid was set aside, even if lower, since these values are for the unfaulted film. The guest may be lower between the atoms, on top of the face, or where a neighbour has filled the site, none of which is sought here, and nor is any barrier.", "known_errors": ["Our check against measurements, mostly quoted ones, had only lone atoms in pure metals, with no halogen and only two on a lattice site. It added the interstitials' zero-point energies. For the deepest H's energy against the enthalpy of solution in the bulk, in 14 cases (H), rev-vdW-DF2 was off by a mean 0.11 eV (24% of their mean size), and by 21% in the changes between them, which met our mark. The first figure is 42% in RPBE, 52% in BEEF-vdW and 23% in r²SCAN+rVV10. For the face's state against the deepest, beside the enthalpy of segregation, in 15 cases (C, S, Si and H), rev-vdW-DF2 was off by a mean 0.29 eV (23% of their mean size), and by 56% in the changes between them, which missed our mark. The first figure is 25% in RPBE, 25% in BEEF-vdW and 30% in r²SCAN+rVV10. Those on a lattice site were off by 0.70 eV (50%) and 0.75 eV (79%), against measurements that we had marked beforehand as weak.", "In random samples, the differences between a case's states and tops moved by a mean 0.01 eV (1% of their mean size) and at most 0.10 eV, in 174 cases, with two more k-points each way in rev-vdW-DF2. Lone atoms' formation energies then moved by a mean 0.01 eV (1% of their mean size) and at most 0.14 eV, in 171 cases. The Bader charges' grid wasn't tested.", "Our DFT code, a second code with its own datasets, differed on the energies between states and tops by a mean 0.02 eV (1% of their mean size) and at most 0.14 eV, in 122 cases, and in r²SCAN+rVV10 by a mean 0.02 eV (1% of their mean size) and at most 0.15 eV, in 122 cases. It didn't repeat the formation energies.", "On lattice sites, a larger slab moved those differences in rev-vdW-DF2 by a mean 0.11 eV (13% of their mean size) and at most 0.53 eV, in 18 cases, and the formation energies by a mean 0.09 eV (5% of their mean size) and at most 0.59 eV, in 20 cases.", "Between the atoms, a larger slab moved those differences in rev-vdW-DF2 by a mean 0.08 eV (4% of their mean size) and at most 0.37 eV, in 9 cases, and the formation energies by a mean 0.05 eV (4% of their mean size) and at most 0.20 eV, in 9 cases.", "With three times the starts, on the same potential, 1 of 119 states and 1 of 15 tops were new or over 0.05 eV lower."], "sites": [{"site_under_the_outermost_atoms_Å": 0.0, "sublattice": "A", "the_guest_lies": "in the site", "formation_energy_eV": {"rev-vdW-DF2": -1.94, "RPBE": -1.49, "BEEF-vdW": -1.85, "r²SCAN+rVV10": -1.91, "range": "0.45 eV, 25% of their mean size", "signs": "agree"}, "energy_over_that_at_5.6_Å_eV": {"rev-vdW-DF2": -1.18, "RPBE": -1.27, "BEEF-vdW": -1.32, "r²SCAN+rVV10": -1.29, "range": "0.14 eV, 11% of their mean size", "signs": "agree"}, "in_rev-vdW-DF2": {"move_off_the_site_Å": 0.06, "height_over_the_clean_face's_outermost_atoms_Å": 0.05, "nearest_neighbours_Å": {"Si": [2.42], "Zr": [2.85, 2.85, 2.85, 2.85]}, "bader_charge_e": -0.94, "largest_move_of_a_film_atom_Å": 0.04, "it_and_its_neighbours_Å": "As 0.00 0.00 0.05; Si -0.26 -0.06 -2.35; Zr -2.18 1.41 -1.13; Zr 1.26 2.19 -1.27; Zr 2.08 -1.43 -1.27; Zr -1.37 -2.21 -1.12"}}, {"site_under_the_outermost_atoms_Å": 0.4, "sublattice": "B", "the_guest_lies": "in the site", "formation_energy_eV": {"rev-vdW-DF2": -1.9, "RPBE": -1.44, "BEEF-vdW": -1.81, "r²SCAN+rVV10": -1.88, "range": "0.46 eV, 26% of their mean size", "signs": "agree"}, "energy_over_that_at_5.3_Å_eV": {"rev-vdW-DF2": -0.93, "RPBE": -0.99, "BEEF-vdW": -1.03, "r²SCAN+rVV10": -1.0, "range": "0.10 eV, 10% of their mean size", "signs": "agree"}, "in_rev-vdW-DF2": {"move_off_the_site_Å": 0.1, "height_over_the_clean_face's_outermost_atoms_Å": -0.31, "nearest_neighbours_Å": {"Si": [2.58, 2.58], "Zr": [2.8, 2.92, 2.92]}, "bader_charge_e": -0.77, "largest_move_of_a_film_atom_Å": 0.05, "it_and_its_neighbours_Å": "As 0.00 0.00 -0.31; Si 1.11 -1.66 -1.95; Si 0.29 1.98 -1.94; Zr 2.62 0.59 -1.11; Zr -1.60 -2.24 -1.28; Zr -2.40 1.36 -1.27"}}, {"site_under_the_outermost_atoms_Å": 5.3, "sublattice": "B", "the_guest_lies": "in the site", "formation_energy_eV": {"rev-vdW-DF2": -0.97, "RPBE": -0.45, "BEEF-vdW": -0.79, "r²SCAN+rVV10": -0.88, "range": "0.52 eV, 67% of their mean size", "signs": "agree"}, "in_rev-vdW-DF2": {"move_off_the_site_Å": 0.03, "height_over_the_clean_face's_outermost_atoms_Å": -5.26, "nearest_neighbours_Å": {"Si": [2.67, 2.68, 2.7, 2.71], "Zr": [2.79, 2.82, 2.83, 2.84]}, "bader_charge_e": -0.81, "largest_move_of_a_film_atom_Å": 0.1, "it_and_its_neighbours_Å": "As 0.00 0.00 -5.26; Si -0.40 -2.04 -3.58; Si -1.23 1.68 -3.58; Si 1.25 -1.66 -6.98; Si 0.42 2.04 -6.98; Zr -2.65 -0.59 -4.61; Zr 2.27 -1.38 -4.32; Zr 1.47 2.23 -4.32; Zr -1.05 -0.24 -7.88"}}, {"site_under_the_outermost_atoms_Å": 5.6, "sublattice": "A", "the_guest_lies": "in the site", "formation_energy_eV": {"rev-vdW-DF2": -0.76, "RPBE": -0.21, "BEEF-vdW": -0.52, "r²SCAN+rVV10": -0.62, "range": "0.55 eV, 104% of their mean size", "signs": "agree"}, "in_rev-vdW-DF2": {"move_off_the_site_Å": 0.03, "height_over_the_clean_face's_outermost_atoms_Å": -5.57, "nearest_neighbours_Å": {"Si": [2.5, 2.68], "Zr": [2.72, 2.72, 2.74, 2.74, 2.93, 2.93]}, "bader_charge_e": -1.08, "largest_move_of_a_film_atom_Å": 0.31, "it_and_its_neighbours_Å": "As 0.00 0.00 -5.57; Si 2.22 0.50 -6.60; Si 0.86 0.19 -3.03; Zr -1.10 -2.15 -4.32; Zr -1.91 1.48 -4.32; Zr -0.31 1.82 -7.60; Zr 0.49 -1.78 -7.60; Zr 2.43 -1.35 -4.62; Zr 1.62 2.25 -4.62"}}], "run_times": ["rev-vdW-DF2 single points on a crystal at several volumes in VASP, 2 runs (2 to 6 atoms): 395 to 877 s each on 16 vCPUs (AMD EPYC).", "RPBE single points on a crystal at several volumes in VASP, 2 runs (2 to 6 atoms): 23 to 248 s each on 16 vCPUs (AMD EPYC, Intel Xeon).", "BEEF-vdW single points on a crystal at several volumes in VASP, 2 runs (2 to 6 atoms): 395 to 932 s each on 16 vCPUs (AMD EPYC, Intel Xeon).", "r²SCAN+rVV10 single points on a crystal at several volumes in VASP, 2 runs (2 to 6 atoms): 367 to 2,069 s each on 16 vCPUs (AMD EPYC).", "a search with the learned potential PET-MAD, 5 runs (48 atoms): 36 to 51 s each on 16 vCPUs (AMD EPYC, Intel Xeon).", "rev-vdW-DF2 relaxation of a slab in VASP, with the learned potential PET-MAD choosing the steps, 6 runs (48 atoms): 335 to 1,075 s each on 16 vCPUs (AMD EPYC, Intel Xeon).", "rev-vdW-DF2 single point on a slab in VASP, with Bader's charges by critic2, 5 runs (48 atoms): 394 to 511 s each on 16 vCPUs (AMD EPYC, Intel Xeon).", "RPBE, BEEF-vdW and r²SCAN+rVV10 single points on a slab in VASP, 5 runs (48 atoms): 1,348 to 2,339 s each on 16 vCPUs (AMD EPYC, Intel Xeon).", "rev-vdW-DF2 test for spin in VASP, 5 runs (48 atoms): 615 to 7,745 s each on 16 vCPUs (AMD EPYC).", "rev-vdW-DF2 relaxation of a molecule, and its single points in four functionals, in VASP, 2 runs (2 to 4 atoms): 132 to 254 s each on 16 vCPUs (AMD EPYC)."]}